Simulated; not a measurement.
{"formula": "C14H10F2N2O2", "space_group": "P2_1/c", "property": "effective masses", "method": {"name": "r²SCAN+rVV10 without spin–orbit coupling or phonons, as the bare bands' conductivity masses, averaged over each edge's carriers at 300 K", "program": "The DFT code and BoltzTraP2 26.3.1"}, "notes": ["A carrier's mass is the harmonic mean over directions.", "The distance to the next band is the least at one k-point, among the states within 0.1 eV of the edge.", "Values are capped at 50 mₑ. A heavier mass is only rough, and the interpolation's noise can make it far too light.", "Coordinates of k are in the reciprocal axes of the conventional cell.", "The remaining notes are on the crystal's structure and ground state.", "In a crystal of molecules, the gap in r²SCAN+rVV10 was typically 35 to 45% narrower than by G₀W₀ in our tests."], "caution": "Some of these results are doubtful; see the notes after them.", "structure": {"cell": {"a": 4.739, "b": 6.78, "c": 17.661, "beta": 92.9}, "sites": [["C", "4e", 0.0336, 0.1305, 0.4039], ["C", "4e", 0.1012, 0.704, 0.8594], ["C", "4e", 0.1242, 0.1815, 0.6934], ["C", "4e", 0.1392, 0.2117, 0.9561], ["C", "4e", 0.1792, 0.5492, 0.9072], ["C", "4e", 0.1893, 0.6481, 0.1503], ["C", "4e", 0.2697, 0.4961, 0.1988], ["H", "4e", 0.1848, 0.1986, 0.2314], ["H", "4e", 0.2179, 0.6586, 0.3632], ["H", "4e", 0.2603, 0.5838, 0.5332], ["H", "4e", 0.3555, 0.5652, 0.9481], ["H", "4e", 0.4428, 0.5177, 0.2402], ["O", "4e", 0.3871, 0.2085, 0.9817], ["N", "4e", 0.0457, 0.571, 0.5254], ["F", "4e", 0.3282, 0.6786, 0.6588]], "relaxed_in": "r²SCAN+rVV10", "starting_structure": "a measured one from the Crystallography Open Database"}, "values": {"electron_mass_mₑ": 1.6, "electron_masses_by_direction_mₑ": {"along b": 1.1, "at 10° from the normal to the ab plane": 1.4, "at 10° from a": 4.0}, "electron_density_of_states_mass_mₑ": 1.7, "effective_density_of_conduction_states_at_300_K_per_cm3": 5.7e+19, "conduction_bottom_at": "zone-boundary point k = (0.5, 0, 0)", "distance_to_the_next_conduction_band_eV": 0.0, "hole_mass_mₑ": 7.3, "hole_masses_by_direction_mₑ": {"along b": 3.5, "along a": 8.2, "normal to the ab plane": "over 50"}, "hole_density_of_states_mass_mₑ": 7.3, "effective_density_of_valence_states_at_300_K_per_cm3": 4.9e+20, "valence_top_at": "zone-boundary point k = (0.5, 0, 0)", "distance_to_the_next_valence_band_eV": 0.0}, "ground_state": {"method": "r²SCAN+rVV10", "program": "dft", "energy_above_hull_meV_per_atom": 300, "magnetic_order": "none"}, "notes_on_the_results": {"notes": ["Holes, whose edge lies at the zone-boundary point k = (0.5, 0, 0): 3.52 mₑ along b, 8.22 along a and 190 normal to the ab plane, with a harmonic mean of 7.30. Their density-of-states mass, with all bands and valleys, is 7.27 mₑ. At the edge's own wavevector, the next band lies 0.01 eV lower. Among the states within 0.1 eV of the edge, that vertical distance falls to zero.", "The remaining notes are on the crystal's structure and ground state.", "Its volume ends 7% smaller than in the measured structure from which it began. The calculation leaves out thermal and zero-point expansion."], "on_the_method": {"known_error": "We have no test on crystals of molecules or on bands as narrow as its holes', whose masses depend strongly on the functional, and whose real carriers often hop as small polarons."}}, "run_times": {"this_property": ["r²SCAN+rVV10 single point with band energies, 6 runs (60 atoms, 16 k-points): from 19 s (bands at 33 k-points) to 85 s (bands at 320 k-points) on 16 vCPUs (Intel Xeon), summing to 5.5 min.", "BoltzTraP2, band interpolation and Boltzmann transport (60 atoms, 6 bands, 596 irreducible k-points): 15 s on 4 vCPUs (AMD EPYC).", "Together these used 89 vCPU-minutes."]}}